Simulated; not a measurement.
{"formula": "MgCrSi2O6", "space_group": "C2/c", "property": "relaxed structure and formation energy", "method": {"name": "r²SCAN+U (U = 1 eV on Cr)", "program": "dft", "known_error": "On oxides and halides with a U in our tests, it missed measured formation enthalpies by 0.03 eV per atom and volumes by 1% on average. Its competing phases and elements may have used any of our builds. Put on one zero, their energies agreed within 0.13 meV per atom in nine of ten, but about one magnetic run in fifty ended in another state."}, "notes": ["A learned potential took the relaxation's first steps, and DFT finished it. No distortion of lower symmetry was looked for, except any that an order of spins or orbitals brings, so the crystal may be unstable against one.", "The hull is built from a list of measured and predicted phases of these elements, in the same method. Most of those were relaxed by a learned potential and then loosely by DFT, which in a few left the potential's cell as it was.", "The energies of the metals with a U, and of O₂, F₂ and Cl₂, each have a shift that is fitted to measured formation enthalpies.", "A label such as O1 counts that element's sites, in the structure's order.", "The formation energy is relative to hcp Mg, Cr's fitted energy, diamond Si and O₂'s fitted energy.", "In our tests on oxides, the gap in r²SCAN with a U missed measured ones by 0.5 eV on average, and was about as often too wide as too narrow.", "r²SCAN+U can choose the wrong magnetic order, or give one to a crystal that really has none."], "caution": "Some of these results are doubtful; see the notes after them.", "values": {"formation_energy_eV_per_atom": -2.869, "energy_above_hull_meV_per_atom": 43, "band_gap_eV": 2.05, "gap_is_direct": true, "least_direct_gap_eV": 2.05, "density_g_per_cm3": 3.48, "volume_Å3_per_atom": 10.9, "magnetic_order": "antiferromagnetic", "kind_of_order_is_decided_in_this_method": true, "net_moment_μB_per_formula_unit": 0.0, "dimensions_of_bonding": 3, "is_polar": false, "nearest_neighbours_Å": {"Si–O": 1.61, "Cr–O": 2.04, "Mg–O": 2.05}, "neighbours": {"Mg": "6 O (4 at 2.05 and 2 at 2.17 Å) [MgO₆ octahedron, angles 83 to 97°]", "Cr": "6 O (2 at 2.04, 2 at 2.16 and 2 at 2.56 Å)", "Si": "4 O at 1.61 to 1.65 Å [SiO₄ tetrahedron, angles 102 to 118°]", "O1": "1 Si at 1.62 Å, 2 Mg at 2.05 and 2.17 Å and 1 Cr at 2.16 Å", "O2": "1 Si at 1.61 Å, 1 Cr at 2.04 Å and 1 Mg at 2.05 Å", "O3": "2 Si at 1.64 and 1.65 Å (141° apart) and 1 Cr at 2.56 Å"}, "shortest_distances_of_other_pairs_Å": {"Cr–Si": 2.93, "Mg–Cr": 3.07, "Si–Si": 3.1, "Mg–Mg": 3.16, "Mg–Si": 3.24}, "lowest_mixture_of_other_formulas": [{"formula": "SiO2", "space_group": "P3_221", "share_of_atoms": 0.4, "formation_energy_eV_per_atom": -3.12, "structure_is_from": "the Materials Project"}, {"formula": "MgSiO3", "space_group": "P2_1/c", "share_of_atoms": 0.333, "formation_energy_eV_per_atom": -3.158, "structure_is_from": "the Materials Project"}, {"formula": "MgCr2O4", "space_group": "Fd-3m", "share_of_atoms": 0.233, "formation_energy_eV_per_atom": -2.621, "structure_is_from": "the Materials Project"}, {"formula": "Cr", "share_of_atoms": 0.033}], "energy_above_that_mixture_meV_per_atom": 43}, "structure": {"cell": {"a": 9.803, "b": 8.918, "c": 5.321, "beta": 110.48}, "sites": [["Mg", "4e", 0, 0.0953, 0.25], ["Cr", "4e", 0, 0.7335, 0.25], ["Si", "8f", 0.2041, 0.4109, 0.2281], ["O", "8f", 0.1201, 0.0866, 0.6525], ["O", "8f", 0.125, 0.2513, 0.1462], ["O", "8f", 0.144, 0.5043, 0.9426]], "relaxed_in": "r²SCAN+U (U = 1 eV on Cr)", "before_relaxation": {"source": "a calculated one from the Alexandria database", "space_group": "C2/c", "cell": {"a": 9.986, "b": 9.044, "c": 5.39, "beta": 110.88}, "sites": [["Mg", "4e", 0, 0.0969, 0.25], ["Cr", "4e", 0, 0.7326, 0.25], ["Si", "8f", 0.2056, 0.4112, 0.2264], ["O", "8f", 0.1196, 0.0867, 0.6523], ["O", "8f", 0.1248, 0.2531, 0.1503], ["O", "8f", 0.1462, 0.4989, 0.9349]]}}, "notes_on_the_results": {"notes": ["Through its 6 O, Mg shares edges with 2 Mg and 3 Cr, and corners with 6 Si. Through its 6 O, Cr shares edges with 3 Mg and 2 Si, and corners with 4 Si. Through its 4 O, Si shares an edge with 1 Cr, and corners with 3 Mg, 2 Cr and 2 Si (Si–O–Si 141°).", "Another structure of this formula, one from the Materials Project in space group Pbca, lies 5 meV per atom below the crystal. That structure has a formation energy of −2.874 eV per atom and 10.9 Å³ per atom, and is listed with 80 atoms in its primitive cell. On its own mesh of k-points, that structure's gap is 2.3 eV in r²SCAN+U (a full calculation may find another magnetic order, and a gap that differs by about 1 eV).", "The lowest calculated mixture of competing phases rests on the fitted energy of Cr, with which that metal's compounds are usually off by 0.1 eV for each of its atoms, and seldom by over 0.3. Alloys and other metal-rich compounds of Cr are left out in r²SCAN+U, and one of them might lower the mixture.", "Occupations of the d shells' natural orbitals, out of 1 for each spin, with U = 1 eV on Cr: Cr, majority 0.99 × 3, 0.98, 0.21 and minority 0.15, 0.07, 0.05 × 2, 0.03.", "The electrons with a U may settle in several states, and this is the lowest that a search found in this cell.", "The band gap is direct, at the zone-boundary point k = (0, 0, 0.5). Here k is in the reciprocal axes of the conventional cell."]}, "run_times": {"relaxation_and_ground_state": ["The learned potential PET-OMat, first guess at the structure, which DFT may not use (20 atoms): 11 s on 4 vCPUs (Intel Xeon).", "r²SCAN+U single point, 9 runs (20 atoms, spin-polarised): from 9 s to 22 s (both of those: 45 k-points, light settings) on 4 vCPUs (AMD EPYC), summing to 2.5 min.", "r²SCAN+U single point, 11 runs (spin-polarised): from 8 s (20 atoms, 64 k-points, light settings) to 25 s (20 atoms, 175 k-points) on 16 vCPUs (AMD EPYC), summing to 2.5 min.", "r²SCAN+U search for the lowest filling of the orbitals, 2 runs (20 atoms, 12 k-points, spin-polarised, light settings): 14 to 26 s each on 4 vCPUs (AMD EPYC).", "r²SCAN+U relaxation (20 atoms, 45 k-points, spin-polarised, 7 steps): 17 s on 16 vCPUs (AMD EPYC).", "r²SCAN+U single point with band energies, 3 runs (20 atoms, 175 k-points, spin-polarised): from 26 s (bands at 17 k-points) to 36 s (bands at 106 k-points) on 16 vCPUs (AMD EPYC), summing to 90 s.", "Together these used 83 vCPU-minutes."]}}